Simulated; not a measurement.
{"formula": "Y2MnCrO6", "space_group": "P2_1/c", "property": "magnetic ground state among collinear orders", "method": {"name": "r²SCAN+U (U = 1.7 eV on Mn and 1 eV on Cr)", "program": "dft", "known_error": "On oxides and halides with a U in our tests, it told rightly whether a magnet has a net moment or is an antiferromagnet in 158 of 184, missed measured ordered moments by 0.3 μB on average, and gave an order to 10 of 11 that really have none. Its competing phases and elements may have used one too. Put on one zero, their energies agreed within 0.13 meV per atom in nine of ten, but about one magnetic run in fifty ended in another state."}, "notes": ["The moments are spins alone, and a site's is that within a sphere whose radius is about 0.4 of its atom's shortest bond.", "In our tests on oxides, the gap in r²SCAN with a U missed measured ones by 0.5 eV on average, and was about as often too wide as too narrow."], "caution": "Some of these results are doubtful; see the notes after them.", "values": {"magnetic_order": "antiferromagnetic", "kind_of_order_is_decided_in_this_method": true, "net_moment_μB_per_formula_unit": 0.0, "site_moments_μB": {"Mn": [3.29, -3.29], "Cr": [2.36, -2.36]}, "list_of_orders": [{"order": "the ground state's order (spins opposed in half of the Cr–Mn pairs at 3.69 Å, half at 3.89 Å, all of the Mn–Mn pairs at 5.31 Å and half at 5.34 Å)", "energy_meV_per_magnetic_atom": -4.0}, {"order": "spins opposed in none of the Cr–Mn pairs at 3.69 Å, all at 3.89 Å, none of the Mn–Mn pairs at 5.31 Å and all at 5.34 Å", "energy_meV_per_magnetic_atom": -3.2}, {"order": "spins opposed in none of the Cr–Mn pairs at 3.69 Å, half at 3.89 Å, none of the Mn–Mn pairs at 5.31 Å and half at 5.34 Å", "energy_meV_per_magnetic_atom": -1.8}, {"order": "parallel spins", "energy_meV_per_magnetic_atom": 0}, {"order": "Cr opposed to Mn (spins opposed in all of the Cr–Mn pairs at 3.69 Å, all at 3.89 Å, none of the Mn–Mn pairs at 5.31 Å and none at 5.34 Å)", "energy_meV_per_magnetic_atom": 0.7}]}, "structure": {"cell": {"a": 5.291, "b": 5.679, "c": 9.047, "beta": 125.21}, "sites": [["Y", "4e", 0.2696, 0.0741, 0.7506], ["Mn", "2a", 0, 0, 0], ["Cr", "2d", 0.5, 0, 0.5], ["O", "4e", 0.1359, 0.0373, 0.2445], ["O", "4e", 0.2534, 0.6838, 0.0568], ["O", "4e", 0.3649, 0.1953, 0.0524]], "relaxed_in": "r²SCAN+U (U = 1.7 eV on Mn and 1 eV on Cr)", "starting_structure": "a calculated one from the Materials Project"}, "ground_state": {"method": "r²SCAN+U", "program": "dft", "energy_above_hull_meV_per_atom": 26}, "notes_on_the_results": {"notes": ["By their coarse meshes of k-points, the list's energies can be several meV off.", "In a separate calculation of its elastic constants at 0 K, a strain lowered the structure's energy, so it came out mechanically unstable. These values are for it undistorted.", "Another structure of this formula, one from the Materials Project in space group P2_1/c too but with its atoms arranged differently, lies 17 meV per atom below the crystal.", "Spins are opposed in half of the Cr–Mn pairs at 3.70 Å and in half at 3.88 Å. The pairs that O bridges at over 140° are Cr–O–Mn at 3.70 Å (143°) and 3.88 Å (144 to 146°), half opposed.", "This is the lowest state found from 20 collinear starts. The list's distances and energies, per Mn or Cr atom, are from rougher runs with fewer k-points, on the structure relaxed from parallel spins. With the two compared states relaxed and with the full k-points, this state lies 5.6 meV per Mn or Cr atom below parallel spins. The list leaves out further states, from −1.5 up.", "The electrons with a U may settle in several states, and this is the lowest that a search found in this cell."]}}